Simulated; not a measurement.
{"formula": "CsRbCaH4", "space_group": "I4mm", "property": "spin–orbit splittings at the band edges", "method": {"name": "r²SCAN with spin–orbit coupling", "program": "dft", "known_error": "In our tests on 11 semiconductors with no atom heavier than tellurium, r²SCAN's split-off energies were typically 5% under the measured ones (in Carrier and Wei, arXiv:cond-mat/0403409), while its gaps are usually too narrow, and its spin splittings have had only one test against measurement (Sakano et al., arXiv:1205.3005)."}, "notes": ["The bands, and so the gap, were made self-consistent with spin–orbit coupling, with no atom moved.", "Coordinates of k are in the reciprocal axes of the conventional cell.", "The remaining notes are on the crystal's structure and ground state.", "The gap in r²SCAN is typically 20 to 30% too narrow, by our tests."], "values": {"r²SCAN_gap_without_the_coupling_eV": 3.56, "r²SCAN_gap_with_the_coupling_eV": 3.55, "valence_top_at": "near k = (0.47, 0, 0.19)", "conduction_bottom_at": "near k = (0.49, 0, 0.01)", "valence_spin_splitting_meV": 28, "valence_spin_splitting_coefficient_α_eV_Å": 0.12, "conduction_spin_splitting_meV": 3}, "structure": {"cell": {"a": 4.537, "c": 15.194}, "sites": [["Cs", "2a", 0, 0, 0], ["Rb", "2a", 0, 0, 0.2942], ["Ca", "2a", 0, 0, 0.6501], ["H", "2a", 0, 0, 0.4972], ["H", "2a", 0, 0, 0.8004], ["H", "4b", 0, 0.5, 0.1529]], "relaxed_in": "r²SCAN", "starting_structure": "a calculated one from the Alexandria database"}, "ground_state": {"method": "r²SCAN", "program": "dft", "energy_above_hull_meV_per_atom": 6, "magnetic_order": "none"}, "notes_on_the_results": {"notes": ["Without the coupling, neither edge is a threefold level that lies clear of the other bands, so no split-off energy is given.", "Spins at the valence edge: the band's two branches lie 28 meV apart. The edge lies 0.132 Å⁻¹ from the zone-boundary point k = (0.5, 0, 0.5), where time reversal makes them meet, and 4.1 meV higher than the band there. Near that point they part by 2αk, with a linear coefficient α of 0.12 eV Å roughly along [0 0 1] and next to nothing across it. The spins keep mostly to one axis, along [0 1 0]. Their component along it makes up 99% of their squared length, with each direction of k weighted by its splitting squared. The points that are equivalent to it, or nearly, have other axes, and over them all the share is 49%. Rashba's pattern makes up 40% of the spins' squared length, with the same weights.", "Spins at the conduction edge: the band's two branches lie 2.6 meV apart. The edge is a valley away from the k-points at which time reversal makes them meet, so it has no linear coefficient."]}, "run_times": {"this_property": ["r²SCAN+SOC single point with band energies (7 atoms, 75 k-points, with a search for the band edges over many further k-points): 21 s on 16 vCPUs (Intel Xeon)."]}}